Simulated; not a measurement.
{"formula": "HoAuGe", "space_group": "P6_3mc", "property": "Seebeck coefficient against doping and temperature", "of": {"carriers": "electrons"}, "method": {"name": "Boltzmann equation at a constant relaxation time, on r²SCAN's bands with spin–orbit coupling", "program": "VASP 6.6.1 and BoltzTraP2 26.3.1", "known_error": "In our tests on six undoped semimetals at 300 K, it had the wrong sign in four, and missed the measured coefficients by 9 to 177 μV/K. In later tests with our DFT code on ScAs and WSi₂, whose bands overlap by over 1 eV, it had the right signs, and missed their small coefficients by up to 7 μV/K. Our only test on a doped crystal whose bands overlap by over 0.1 eV in r²SCAN was Cu₃SbSe₄, which is really a semiconductor, and there it missed measured coefficients by up to 340 μV/K."}, "notes": ["The bands are VASP's, with its own PAW files, since our DFT code can't give spin–orbit coupling with the PAW files that we made to hold 4f in the core. So their gap without the coupling can differ from the ground state's.", "BoltzTraP2 interpolated the bands from 697 k-points that symmetry leaves distinct, and misses further points near the edges by about 2 meV.", "Each mass is that of one parabolic band with as many electrons and the same conductivity or Seebeck coefficient. Those are of the electrons alone, and count the undoped crystal's own among them.", "The values without an axis are for grains of all orientations side by side.", "While one sign of carrier conducts, the coefficient depends on how the relaxation time changes with energy, and not on its length. The second set of values has scattering in proportion to the density of states, which in doped crystals missed measurements by more, nearly always falling short, and sometimes had the wrong sign. Among undoped semimetals it had the measured sign in CoSi, NbP, NbAs, TaAs and ScAs, but on r²SCAN's bands not in Fe₂VAl.", "Doping only moves the Fermi level in the static crystal's bands, which is crude at 10²¹ per cm³. Phonon drag and polarons are left out, and whether the crystal can be so doped or so heated isn't calculated.", "The remaining notes are on the crystal's structure and ground state.", "Ho is calculated as trivalent, with its 4f electrons held in the core, so their moment and levels are left out. Its PAW file is pslibrary's, regenerated with an added f projector that was set by agreement with VASP.", "The ground state's values with spin–orbit coupling are our DFT code's without it, plus the changes that VASP finds in r²SCAN, since our DFT code can't add it with our PAW files that hold 4f electrons in the core."], "caution": "Some of these results are doubtful; see the notes after them.", "structure": {"cell": {"a": 4.416, "c": 7.282}, "sites": [["Ho", "2a", 0, 0, 0], ["Au", "2b", "1/3", "2/3", 0.2083], ["Ge", "2b", "1/3", "2/3", 0.7927]], "relaxed_in": "r²SCAN", "starting_structure": "a measured one from the Crystallography Open Database"}, "values": {"net_doping_per_cm3": [1e+18, 1e+19, 1e+20, 1e+21], "seebeck_coefficient_microvolt_per_K": {"300 K": [-35, -36, -49, -69], "600 K": [-30, -32, -45, -90], "900 K": [-21, -22, -33, -89]}, "seebeck_coefficient_with_scattering_by_density_of_states_microvolt_per_K": {"300 K": [99, 102, 119, 85], "600 K": [55, 56, 68, 119], "900 K": [40, 41, 48, 94]}, "seebeck_coefficient_by_axis_microvolt_per_K": {"a": {"300 K": [-32, -34, -46, -63], "600 K": [-25, -26, -39, -78], "900 K": [-15, -16, -26, -74]}, "c": {"300 K": [-48, -50, -64, -94], "600 K": [-57, -59, -79, -135], "900 K": [-47, -49, -67, -142]}}, "conductivity_over_relaxation_time_1e18_per_ohm_m_s": {"300 K": [26, 26, 28, 50], "600 K": [30, 31, 32, 49], "900 K": [36, 36, 37, 50]}, "conductivity_over_relaxation_time_by_axis_1e18_per_ohm_m_s": {"a": {"300 K": [32, 33, 35, 61], "600 K": [38, 38, 39, 58], "900 K": [44, 44, 45, 58]}, "c": {"300 K": [12, 12, 13, 28], "600 K": [15, 15, 16, 31], "900 K": [20, 20, 21, 33]}}, "undoped_seebeck_coefficient_microvolt_per_K": {"300 K": -34, "600 K": -30, "900 K": -21}, "undoped_seebeck_coefficient_with_scattering_by_density_of_states_microvolt_per_K": {"300 K": 99, "600 K": 55, "900 K": 40}, "undoped_seebeck_coefficient_by_axis_microvolt_per_K": {"a": {"300 K": -32, "600 K": -25, "900 K": -15}, "c": {"300 K": -48, "600 K": -56, "900 K": -46}}, "undoped_conductivity_over_relaxation_time_1e18_per_ohm_m_s": {"300 K": 26, "600 K": 30, "900 K": 36}, "undoped_conductivity_over_relaxation_time_by_axis_1e18_per_ohm_m_s": {"a": {"300 K": 32, "600 K": 38, "900 K": 44}, "c": {"300 K": 12, "600 K": 15, "900 K": 20}}, "undoped_carriers_of_each_sign_per_cm3": {"300 K": 1.6e+20, "600 K": 2.1e+20, "900 K": 2.9e+20}, "fermi_level_above_the_conduction_band_bottom_eV": {"300 K": [0.01, 0.01, 0.02, 0.09], "600 K": [-0.04, -0.04, -0.02, 0.06], "900 K": [-0.1, -0.09, -0.08, 0.03]}, "conductivity_mass_in_electron_masses": {"300 K": [0.8, 0.8, 0.81, 0.89], "600 K": [0.92, 0.92, 0.93, 0.98], "900 K": [1.0, 1.0, 1.0, 1.1]}, "seebeck_mass_in_electron_masses": {"300 K": [4.1, 4.1, 4.2, 4.4], "600 K": [4.0, 4.0, 3.9, 3.8], "900 K": [3.6, 3.6, 3.5, 3.4]}, "highest_power_factor_over_relaxation_time_1e10_W_per_m_K2_s": {"300 K": 24, "600 K": 40, "900 K": 40}, "doping_at_that_power_factor_per_cm3": {"300 K": 1e+21, "600 K": 1e+21, "900 K": 1e+21}, "seebeck_coefficient_at_that_power_factor_microvolt_per_K": {"300 K": -69, "600 K": -90, "900 K": -89}, "overlap_of_these_bands_eV": 0.42}, "ground_state": {"method": "r²SCAN", "program": "our DFT code", "energy_above_hull_meV_per_atom": 0, "magnetic_order_without_4f_moments": "none"}, "notes_on_the_results": {"notes": ["The undoped crystal's own electrons and holes change the coefficient by 10 μV/K or more up to 10²¹ per cm³ at 300 K, up to 10²¹ at 600 K and up to 10²¹ at 900 K, and the second set's often at heavier doping and lower temperature too. Those values hang on the overlap, and on giving electrons and holes the same relaxation time. r²SCAN can close a real gap. In our DFT code and without spin–orbit coupling, HSE06 gives these bands no gap.", "The bands have an overlap of 0.42 eV, against an overlap of 0.41 eV without spin–orbit coupling. A narrow gap or an overlap can change much with the method, and these results with it. The 4f electrons of Ho are held in the core. That leaves out their moments, which would scatter the carriers, and their levels, which may lie in the gap and trap them.", "Within 0.3 eV of their bottom, the conduction bands have minima at a point near k = (0.4, 0, 0) (6 valleys, in one spin–orbit branch), at M (3 valleys, in one spin–orbit branch, 0.01 eV higher), at a point near k = (0, 0, 0.27) (2 valleys, 0.03 eV higher) and at a point near k = (0.5, 0, 0.23) (6 valleys, 0.28 eV higher). Here k is in the reciprocal axes of the conventional cell. Valleys with a barrier of under 15 meV between them count as one. Where the coupling parts the spins, a valley that is named for a point may lie beside it.", "If the real crystal has a gap, even HSE06 may leave it too narrow or closed, since the structure was relaxed without one, which can move the bonds that set it.", "The undoped values hang on the overlap, and the coefficient above all on the assumption that electrons and holes have the same relaxation time. At 300, 600 and 900 K the two sets disagree even in its sign, so the bands alone don't settle it.", "The highest power factor is sought among the dopings of 10¹⁷ to 10²¹ per cm³ that give the coefficient the carriers' own sign, and leave the Fermi level within 0.5 eV of the overlap. At 300, 600 and 900 K it is still rising at one of those limits. At 300, 600 and 900 K its coefficient is under 100 μV/K in size, so the carriers' own conduction of heat would leave a poor thermoelectric.", "The remaining notes are on the crystal's structure and ground state.", "Learned potentials relaxed some other structures of this formula and put them higher, and DFT didn't calculate them, so one may still be lower."]}, "run_times": {"this_property": ["VASP, r²SCAN single point, 2 runs (6 atoms): 31 s (48 k-points, light settings) and 2.1 min (486 k-points) on 4 vCPUs (Intel Xeon).", "VASP, r²SCAN single point with band energies (6 atoms, 486 k-points, bands at 373 k-points): 5.6 min on 16 vCPUs (AMD EPYC).", "VASP, r²SCAN+SOC single point with band energies, 4 runs (6 atoms, 600 k-points): from 17 min (bands at 36 k-points) to 46 min (bands at 243 k-points) on 16 vCPUs (AMD EPYC), summing to 2.4 h.", "BoltzTraP2, band interpolation and Boltzmann transport (6 atoms, 20 bands, 697 irreducible k-points): 34 s on 4 vCPUs (Intel Xeon).", "BoltzTraP2, band interpolation and search for valleys (6 atoms, 20 bands, 697 irreducible k-points): 28 s on 4 vCPUs (Intel Xeon).", "Together these used 39 vCPU-hours."]}}